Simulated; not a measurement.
{"formula": "MgP2", "space_group": "P4_32_12", "property": "electric field gradients and quadrupole couplings", "method": {"name": "r²SCAN", "program": "dft", "known_error": "In our tests on 74 crystals, 83 quadrupole couplings of various elements lay typically 10% from the measured ones, and within 25% four times in five, though small ones can be far off."}, "notes": ["The gradients are for atoms at rest. Vzz is the tensor's principal value of largest size. A coupling is the size of eQVzz/h, for the isotope's tabulated quadrupole moment Q (Stone, IAEA, INDC(NDS)-0833, 2021). A site's number counts its element's sites in the structure's order.", "The remaining notes are on the crystal's structure and ground state.", "The gap in r²SCAN is typically 20 to 30% too narrow, by our tests."], "caution": "Some of these results are doubtful; see the notes after them.", "values": {"sites": {"Mg": {"Vzz_1e21_V_per_m2": -0.64, "asymmetry": 0.44, "Vzz_axis": "at 14° to its shortest bond (to P)", "isotope": "25Mg", "quadrupole_coupling_size_MHz": 3.08, "highest_NQR_line_MHz": 0.891}, "P1": {"Vzz_1e21_V_per_m2": -10.5, "asymmetry": 0.83}, "P2": {"Vzz_1e21_V_per_m2": -10.2, "asymmetry": 0.82}}}, "structure": {"cell": {"a": 5.31, "c": 19.639}, "sites": [["Mg", "8b", 0.1256, 0.3535, 0.1991], ["P", "8b", 0.0191, 0.0225, 0.6272], ["P", "8b", 0.196, 0.7199, 0.436]], "relaxed_in": "r²SCAN", "starting_structure": "a guess, made by putting other elements into another crystal's structure, and relaxing or resizing it with learned potentials"}, "ground_state": {"method": "r²SCAN", "program": "dft", "energy_above_hull_meV_per_atom": 60, "magnetic_order": "none"}, "notes_on_the_results": {"notes": ["Where the asymmetry is near 1, Vzz's sign and axis say little."]}, "run_times": {"this_property": ["r²SCAN single point with electric field gradients (24 atoms, 72 k-points): 22 s on 4 vCPUs (AMD EPYC)."]}}